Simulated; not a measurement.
{"material": "amorphous SiO₂/largely crystalline HfO₂ with an oxide layer of 50% Ge and 50% Rb, at 3.6×10¹⁴ cations/cm²", "family": "thinner and thicker dipole layers between amorphous silica and largely crystalline hafnia", "design": {"dopant": "Rb", "codopant": "Ge", "share": 50, "cations": 4}, "added_cations_1e14_per_cm2": {"Ge": 1.81, "Rb": 1.81}, "method": "Learned potentials made this structure. NEP89 quenched the two films, and PET-MAD relaxed them, and then, with every mass set to 25 u, melted the middle of the stack at 5000 K, held it at 3200 K for 4.5 ps, cooled it to 1400 K in 9 ps and then to 100 K, and relaxed it. r²SCAN at 500 eV (PAW, Γ point, dipole correction) then relaxed it for up to 12 steps, towards 0.12 eV/Å. Atoms tagged 0 stayed where the potentials put them, and those tagged 2 moved as one body. The undoped stacks' and crystalline oxides' values were calculated beforehand in the DFT code, with the same PAW files. A threshold shift is the vacuum step of a blank, which is the same stack with a layer of HfO₂, less this stack's. The blank's layer has as many cations as this one. What HSE06 adds to the blank is taken from a blank with eight. No cell was tested for whether bonds still join the silica to the hafnia.", "check_against_measurements": "At this dose the method failed its check. With La, Al and Y, mean shifts from the blank were 0.165 V off, where predicting no shift gives 0.166, though the three came out in the measured order. From the stack with no layer, which wasn't the check's zero, they were 0.05 V off. The measured values were interpolated or scaled from other doses, and the other elements and quantities are unchecked at this one. No measured shift was compared for Ge. No measured shift was compared for Rb.", "limits": "There is no silicon channel, gate metal or fixed charge, and the layer was put at the interface by hand. The potentials have no explicit long-range electrostatics. PET-MAD's energies favour large dipoles more than r²SCAN's do, so it probably exaggerates differences between layers. The slab's free faces can set its gap. The melt's height is fixed by an assumed volume for each oxide, which the added thickness mostly repeats.", "note": "This is one small glass. Its step scatters from glass to glass by 0.6 to 1.2 V, depending on the layer, so only the mean of many is a prediction. A state's shares are as the DFT code divides it among the atoms, and another division would give other shares.", "zero_of_the_shifts": "The blank only adds HfO₂ to HfO₂, which should shift nothing, yet its vacuum step lies 0.21 ± 0.05 V from that of the stack with no layer, for an unknown cause. So the zero of these shifts is unsure by about that much, and those from the blank were mostly more negative than the measured ones.", "threshold_shift_of_all_cells_V": {"mean": -0.811, "standard_error": 0.086, "cells": 125, "mean_from_the_stack_with_no_layer": -0.596}, "r2SCAN": {"vacuum_step_hafnia_less_silica_eV": -0.988, "slab_gap_eV": 4.358, "highest_filled_state_shares": {"O": 0.95, "Si": 0.0, "Hf": 0.05, "Rb": 0.0, "Ge": 0.0}, "lowest_empty_state_shares": {"O": 0.59, "Si": 0.22, "Hf": 0.11, "Rb": 0.02, "Ge": 0.06}, "threshold_shift_V": -0.804, "largest_force_left_eV_per_angstrom": 0.098, "dopants": {"Ge": {"effective_coordination_number": 4.43, "oxygen_bond_angstrom": 1.798, "share_of_its_oxygens_on_Si": 0.78, "share_of_its_oxygens_on_Hf": 0.22}, "Rb": {"effective_coordination_number": 6.81, "oxygen_bond_angstrom": 3.027, "share_of_its_oxygens_on_Si": 0.73, "share_of_its_oxygens_on_Hf": 0.47}}, "Si_O_Si_bridges": 41, "oxygens_on_one_Si": 14, "O_O_bonds": 0}, "structure_from_the_learned_potentials": {"cell_angstrom": [10.5, 10.5, 28.0], "elements": "O Si O O O O O O O O O O O Si Si Si O O Si Si O O O O Si Si O Si Si O Si O Si O O O O Si O Si Si O O O Si O O O O O Si O O O O O O O Si O Si O Si O O Si Si Si Si O O O O Hf O O O Hf O O O Hf O O Hf O O Hf Hf O O Hf O O O O Hf O O O O Hf Hf O Hf O Hf Hf O Hf O O O Hf O O Hf O O Hf O O O Hf Hf O Hf O O O O Hf Hf O O Hf O O O O O Hf O O O Rb Rb O O O Ge O Ge", "tags": "100110001110111100110010000011100110110001111101011010011110000111001100121121222111221122211111122121222221211212221121221121112212211221112221111111111", "positions_angstrom": [[9.507, 0.022, 11.774], [8.002, 7.991, 6.046], [7.133, 3.147, 7.417], [7.436, 5.056, 9.705], [0.005, 4.959, 9.595], [8.863, 3.274, 5.51], [6.727, 7.056, 5.66], [1.797, 2.548, 8.496], [8.762, 6.898, 10.236], [3.981, 7.792, 14.861], [2.498, 7.048, 12.424], [3.029, 1.208, 6.582], [1.097, 9.14, 11.315], [6.326, 1.754, 13.475], [10.379, 3.648, 12.018], [2.467, 7.255, 15.276], [7.755, 9.486, 5.385], [6.931, 1.698, 5.16], [3.982, 4.15, 11.011], [2.346, 5.516, 13.002], [6.109, 5.636, 7.792], [7.339, 0.576, 7.521], [0.233, 2.699, 10.714], [2.779, 5.827, 8.398], [5.842, 5.8, 6.205], [6.678, 1.872, 8.288], [9.803, 2.257, 7.965], [6.895, 0.259, 5.962], [4.778, 9.025, 9.54], [1.031, 4.679, 12.535], [8.965, 5.291, 10.246], [10.271, 7.116, 8.178], [10.006, 3.238, 6.647], [3.506, 8.587, 10.464], [7.245, 4.001, 15.655], [5.298, 10.439, 5.964], [4.959, 5.22, 10.288], [5.886, 4.34, 14.863], [10.113, 4.796, 7.092], [2.876, 5.554, 6.798], [8.895, 7.682, 8.836], [6.956, 2.018, 9.826], [7.302, 1.718, 12.161], [5.57, 10.216, 10.318], [10.323, 9.882, 10.551], [10.058, 2.648, 13.231], [8.03, 8.326, 7.631], [2.492, 4.335, 10.353], [1.516, 6.285, 6.213], [2.26, 5.775, 14.601], [2.172, 7.95, 11.111], [4.183, 9.732, 8.13], [5.124, 0.878, 12.78], [0.881, 2.665, 5.998], [4.234, 6.1, 6.075], [9.385, 9.091, 9.54], [3.652, 4.641, 12.551], [1.426, 6.896, 10.19], [1.623, 5.447, 9.558], [3.01, 3.944, 6.605], [10.464, 6.344, 6.754], [6.355, 4.455, 5.39], [4.367, 0.51, 7.168], [9.073, 4.548, 11.664], [0.549, 0.497, 9.596], [6.054, 5.951, 9.362], [2.219, 2.569, 6.916], [7.271, 3.165, 5.804], [0.405, 2.051, 9.209], [5.717, 7.614, 9.434], [9.401, 7.14, 5.748], [5.075, 1.674, 8.07], [9.07, 7.022, 16.951], [9.207, 10.085, 22.412], [7.209, 9.854, 18.508], [0.394, 2.104, 19.201], [5.707, 8.621, 21.018], [9.423, 6.128, 18.642], [2.207, 0.844, 20.832], [2.208, 3.369, 21.02], [7.458, 0.878, 22.787], [0.516, 9.648, 16.124], [3.675, 5.021, 18.497], [10.325, 0.181, 14.636], [7.456, 7.502, 21.308], [3.956, 6.129, 22.779], [4.567, 4.187, 15.781], [4.165, 3.366, 17.541], [2.208, 10.086, 22.413], [3.958, 8.937, 22.839], [9.205, 0.838, 20.829], [7.622, 8.321, 17.139], [9.082, 9.689, 16.908], [5.759, 3.238, 13.692], [6.75, 8.549, 15.278], [7.461, 7.064, 19.054], [7.466, 3.045, 17.363], [3.958, 0.879, 22.783], [2.208, 8.619, 21.021], [2.39, 7.194, 16.875], [5.708, 6.095, 20.826], [2.232, 6.483, 18.677], [3.957, 2.254, 21.312], [9.207, 3.364, 21.023], [5.707, 4.838, 22.408], [7.454, 3.688, 22.838], [3.956, 7.505, 21.31], [9.14, 0.466, 18.578], [7.456, 8.936, 22.835], [5.623, 0.624, 18.78], [3.995, 2.068, 19.199], [0.459, 3.686, 22.838], [8.938, 4.256, 18.084], [5.708, 10.087, 22.412], [9.209, 8.616, 21.02], [0.455, 6.127, 22.788], [9.049, 0.972, 13.424], [3.986, 10.141, 18.348], [9.211, 6.088, 20.827], [0.284, 3.233, 17.66], [2.202, 6.093, 20.829], [3.958, 3.688, 22.838], [0.79, 5.082, 18.169], [2.295, 0.726, 18.434], [0.457, 7.499, 21.313], [4.004, 7.386, 19.249], [5.516, 6.091, 18.752], [2.086, 0.226, 16.49], [0.458, 8.935, 22.84], [7.457, 6.13, 22.779], [7.503, 1.875, 19.154], [2.207, 4.837, 22.411], [7.456, 2.251, 21.313], [0.525, 10.174, 18.414], [5.675, 1.858, 17.155], [0.458, 2.25, 21.312], [5.707, 3.371, 21.018], [7.307, 1.125, 14.581], [0.449, 7.368, 19.228], [9.264, 1.899, 17.097], [5.71, 0.845, 20.831], [9.207, 4.836, 22.412], [0.455, 0.876, 22.784], [6.068, 4.238, 18.252], [1.345, 8.324, 14.872], [4.494, 10.433, 15.363], [2.254, 1.067, 12.469], [4.486, 2.613, 10.926], [5.966, 5.859, 14.252], [2.222, 2.661, 17.317], [5.823, 1.338, 11.033], [5.83, 6.957, 16.966], [5.597, 7.244, 15.225]]}, "structure_after_r2SCAN": {"cell_angstrom": [10.5, 10.5, 28.0], "elements": "O Si O O O O O O O O O O O Si Si Si O O Si Si O O O O Si Si O Si Si O Si O Si O O O O Si O Si Si O O O Si O O O O O Si O O O O O O O Si O Si O Si O O Si Si Si Si O O O O Hf O O O Hf O O O Hf O O Hf O O Hf Hf O O Hf O O O O Hf O O O O Hf Hf O Hf O Hf Hf O Hf O O O Hf O O Hf O O Hf O O O Hf Hf O Hf O O O O Hf Hf O O Hf O O O O O Hf O O O Rb Rb O O O Ge O Ge", "tags": "100110001110111100110010000011100110110001111101011010011110000111001100121121222111221122211111122121222221211212221121221121112212211221112221111111111", "positions_angstrom": [[9.557, -0.032, 11.854], [8.002, 7.991, 6.046], [7.133, 3.147, 7.417], [7.47, 5.038, 9.687], [0.038, 4.954, 9.585], [8.863, 3.274, 5.51], [6.727, 7.056, 5.66], [1.797, 2.548, 8.496], [8.77, 6.884, 10.231], [3.919, 7.549, 15.469], [2.495, 7.088, 12.518], [3.029, 1.208, 6.582], [1.133, 9.127, 11.293], [6.362, 1.614, 13.557], [10.413, 3.631, 12.044], [2.418, 6.885, 15.732], [7.755, 9.486, 5.385], [6.931, 1.698, 5.16], [4.034, 4.175, 11.038], [2.368, 5.53, 13.054], [6.109, 5.636, 7.792], [7.339, 0.576, 7.521], [0.262, 2.708, 10.716], [2.779, 5.827, 8.398], [5.842, 5.8, 6.205], [6.678, 1.872, 8.288], [9.803, 2.257, 7.965], [6.895, 0.259, 5.962], [4.806, 9.03, 9.546], [1.07, 4.675, 12.535], [8.999, 5.275, 10.245], [10.271, 7.116, 8.178], [10.006, 3.238, 6.647], [3.549, 8.56, 10.485], [7.166, 3.555, 16.123], [5.298, 10.439, 5.964], [4.996, 5.253, 10.308], [5.803, 3.951, 15.356], [10.113, 4.796, 7.092], [2.876, 5.554, 6.798], [8.895, 7.682, 8.836], [7.0, 1.98, 9.825], [7.318, 1.806, 12.238], [5.583, 10.235, 10.31], [10.337, 9.869, 10.576], [10.117, 2.59, 13.239], [8.03, 8.326, 7.631], [2.553, 4.296, 10.345], [1.516, 6.285, 6.213], [2.268, 5.658, 14.659], [2.215, 7.931, 11.148], [4.183, 9.732, 8.13], [5.194, 0.761, 12.779], [0.881, 2.665, 5.998], [4.234, 6.1, 6.075], [9.376, 9.086, 9.575], [3.686, 4.691, 12.56], [1.482, 6.847, 10.252], [1.661, 5.417, 9.581], [3.01, 3.944, 6.605], [10.464, 6.344, 6.754], [6.355, 4.455, 5.39], [4.367, 0.51, 7.168], [9.115, 4.541, 11.67], [0.534, 0.501, 9.618], [6.091, 5.955, 9.363], [2.219, 2.569, 6.916], [7.271, 3.165, 5.804], [0.402, 2.053, 9.213], [5.763, 7.625, 9.431], [9.401, 7.14, 5.748], [5.075, 1.674, 8.07], [9.081, 6.612, 17.492], [9.222, 9.631, 22.928], [7.258, 9.424, 19.049], [0.359, 1.636, 19.724], [5.722, 8.168, 21.534], [9.438, 5.71, 19.176], [2.222, 0.391, 21.348], [2.223, 2.916, 21.536], [7.473, 0.425, 23.304], [0.431, 9.534, 16.45], [3.71, 4.562, 19.084], [10.317, 0.058, 14.857], [7.471, 7.049, 21.824], [3.97, 5.676, 23.296], [4.499, 3.69, 16.272], [4.186, 2.937, 18.082], [2.222, 9.633, 22.929], [3.973, 8.484, 23.356], [9.22, 0.385, 21.345], [7.644, 7.911, 17.654], [9.06, 9.323, 17.329], [5.684, 2.978, 14.067], [6.7, 8.196, 15.834], [7.473, 6.636, 19.587], [7.475, 2.64, 17.85], [3.972, 0.425, 23.299], [2.222, 8.166, 21.537], [2.38, 6.34, 17.236], [5.723, 5.642, 21.343], [2.246, 6.024, 19.17], [3.972, 1.8, 21.829], [9.222, 2.911, 21.54], [5.722, 4.385, 22.925], [7.469, 3.235, 23.354], [3.971, 7.052, 21.826], [9.15, 0.053, 19.081], [7.471, 8.483, 23.351], [5.637, 0.176, 19.28], [4.031, 1.607, 19.706], [0.473, 3.232, 23.354], [8.942, 3.865, 18.523], [5.723, 9.634, 22.928], [9.224, 8.162, 21.536], [0.469, 5.673, 23.304], [9.158, 0.885, 13.535], [4.0, 9.704, 18.811], [9.226, 5.635, 21.343], [0.29, 2.814, 18.227], [2.216, 5.64, 21.346], [3.973, 3.235, 23.354], [0.78, 4.587, 18.915], [2.318, 0.288, 18.872], [0.472, 7.046, 21.83], [3.996, 6.95, 19.748], [5.528, 5.664, 19.282], [2.11, -0.085, 16.899], [0.473, 8.482, 23.356], [7.472, 5.676, 23.296], [7.526, 1.458, 19.648], [2.222, 4.384, 22.927], [7.471, 1.798, 21.83], [0.536, 9.785, 18.792], [5.712, 1.412, 17.656], [0.472, 1.797, 21.828], [5.722, 2.918, 21.534], [7.377, 0.876, 14.571], [0.484, 6.953, 19.727], [9.284, 1.481, 17.589], [5.725, 0.392, 21.347], [9.222, 4.383, 22.928], [0.47, 0.423, 23.3], [6.081, 3.816, 18.743], [1.262, 7.992, 15.552], [4.574, 10.258, 15.571], [2.422, 1.119, 12.304], [4.585, 2.651, 10.994], [5.828, 5.508, 14.842], [2.23, 2.266, 17.891], [5.9, 1.342, 11.08], [5.828, 6.563, 17.512], [5.519, 6.917, 15.801]]}, "run_times": ["melt and quench of 2 cells with the learned potential PET-MAD, 64 runs (153 atoms): 1,929 to 5,661 s each on 4 vCPUs (AMD EPYC, Intel Xeon).", "r²SCAN relaxation, 128 runs (153 atoms): 96 to 841 s each on 16 vCPUs (AMD EPYC, Intel Xeon).", "HSE06 single point, 4 runs (153 atoms): 446 to 728 s each on 16 vCPUs (AMD EPYC, Intel Xeon)."]}